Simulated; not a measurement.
{"material": "amorphous B₀.₆Ta₀.₄O₁.₉ on 4H-SiC", "family": "amorphous insulators on GaN and silicon carbide", "design": {"channel": "4H-SiC", "host": "B", "guest": "Ta", "share": 0.4, "nitrogen": 0}, "what": "band alignment of amorphous B₀.₆Ta₀.₄O₁.₉ on 4H-SiC(0001)", "method": "The line-up is the mean of 10 stacks in r²SCAN, and the insulator's edges are the median of 6 vibrating cells in dielectric-dependent PBE0. All were quenched with the learned potential PET-MAD. The channel's edges are HSE06's, with spin–orbit coupling. The code is our DFT code, but for the channel's lattice and spin–orbit shift and the permittivity, which are VASP's. The interfaces are abrupt, with no interlayer. A stack has a gap if r²SCAN gives it over 0.3 eV at its one k-point. The others are averaged in, and the barriers are unsound if they are the majority. The optical permittivity is from r²SCAN in VASP.", "check_against_measurements": {"summary": "Barriers for holes were compared with 18 photoemission values from three groups, mostly of simple oxides on GaN. A change of insulator within one group's values was 0.63 eV off, against 1.03 eV for predicting no change, but among the metal oxides alone it was hardly better than predicting no change. Barriers for electrons failed the same check (1.6 eV off, no better than no change), and oxynitrides, the interface's own dipole and the other properties are unchecked.", "properties": {"barrier for holes": {"bar": "missed, with an error in a change of 0.63 eV, where 0.5 was allowed and predicting no change gives 1.03", "least_change_taken_as_resolved": "0.65 eV"}}, "failed": {"barrier for electrons": "an error in a change of 1.63 eV, against a bar of 0.50 and 1.60 for predicting no change"}}, "caveats": ["The hybrid's gaps of these glasses can miss those of real films by about 2 eV either way. Silica's is 9.9 eV against a measured 8.9 (Afanas'ev and Stesmans, 2000), and MgO's barriers on GaN are 2.3 eV for holes and 0.1 for electrons, against a measured 1.2 and 2.8 (Supardan and colleagues, 2019)."], "caution": "Some of these results are doubtful; see the notes after them.", "percent_of_stacks_with_a_gap": 100.0, "channel_gap_ev": 3.137, "values": {"electron_barrier_ev": 0.948, "hole_barrier_ev": 2.686, "insulator_gap_ev": 6.771, "density_g_cm3": 4.281, "optical_permittivity": 2.887}, "standard_errors_of_sampling": {"electron_barrier_ev": 0.157, "hole_barrier_ev": 0.153, "insulator_gap_ev": 0.166, "density_g_cm3": 0.07, "optical_permittivity": 0.075}, "definitions": "The barrier for holes is the channel's valence edge less the insulator's, and that for electrons is the insulator's conduction edge less the channel's. By our own rule, the glass's valence edge passes over one filled level for every 20 anions, which in oxides usually puts it 0.2 to 0.7 eV under the highest, and with nitrogen can put it further. Its conduction edge passes over up to as many empty levels that are spread over fewer than ten atoms.", "notes_on_the_results": {"known_limit": "Against 12 measured cases on GaN and SiC, ten of this method's conduction edges were within about 0.8 eV, as often high as low. MgO's was about 3 eV too low, and that of an oxide of Al and Ti 1.5 eV too high. So a change in the barrier for electrons between insulators was no better than predicting none. "}, "run_times": ["r²SCAN and HSE06 on the channel's crystal in our DFT code (8 atoms): 8 s on 16 vCPUs (Intel Xeon).", "melt, quench and vibrations of the glass with PET-MAD, 6 runs (116 atoms): 1,143 to 2,749 s each on 4 vCPUs (AMD EPYC, Intel Xeon).", "r²SCAN relaxation of the glass in our DFT code, 6 runs (116 atoms): 215 to 746 s each on 16 vCPUs (AMD EPYC, Intel Xeon).", "levels of the glass in our DFT code, once with HSE06 and twice with dielectric-dependent PBE0, 6 runs (116 atoms): 225 to 488 s each on 16 vCPUs (AMD EPYC, Intel Xeon).", "melt and quench of the insulator on the channel with PET-MAD, 10 runs (290 atoms): 1,222 to 2,003 s each on 16 vCPUs (AMD EPYC).", "r²SCAN relaxation of the stack in our DFT code, 10 runs (386 atoms): 206 to 440 s each on 16 vCPUs (AMD EPYC, Intel Xeon)."]}